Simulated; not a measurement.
{"formula": "NiSe2", "space_group": "Pnnm", "property": "lattice thermal conductivity", "of": {"temperature_K": 600}, "method": {"name": "the phonons' Boltzmann equation with three-phonon, four-phonon and isotope scattering but none by spins, and wave-like tunnelling between branches, on forces from r²SCAN", "program": "The DFT code, phono3py 4.13 and FourPhonon 1.3, with our own scripts for the force constants", "known_error": "In our test of r²SCAN near 300 K on 44 crystals that are bonded in three dimensions, it lay typically 13% above single crystals' measured values and 50% above polycrystals', and one in ten was off by a factor of 2. None of those was a metal or a magnet, or held hydrogen."}, "notes": ["The conductivity is a mean over directions, for the perfect lattice as it is at 0 K, whether or not that survives to this temperature.", "The force constants were fitted to the forces in 40 randomly displaced supercells, with Born charges found by perturbation theory with PBEsol+U, on the crystal as relaxed in that, with a U of 6.2 eV on Ni.", "The strongest bonds set the cubic forces' share, which says little of a loosely held atom.", "The carriers' medians are weighted by the heat that each mode carries, and that of the free path needn't be the product of the other two. These medians follow whichever modes still carry the heat, so more scattering can raise them.", "Branches are counted from the lowest at each wavevector.", "The phonons' mesh has 1,989 wavevectors, and a listed mode's share of the heat is that of all its equivalent wavevectors together. The modes nearest Γ also stand for the longer waves that the mesh misses, so their shares, and those of the lowest frequencies, depend on the mesh. The four-phonon rates are sampled at random, so the lifetime and share of a mode that is scattered mostly that way can be far off.", "Tunnelling between branches is in the conductivity, and is left out of the shares of the heat and of the medians.", "The grains' walls are taken to scatter every phonon. The values by axis within one grain have the bulk crystal's tunnelling.", "The heat capacity and the diffusivity too are the vibrations' alone.", "Wavevectors q are in the reciprocal axes of the conventional cell.", "The remaining notes are on the crystal's structure and ground state.", "r²SCAN's large moments can open a gap in a chalcogenide or pnictide of Fe, Co or Ni that is really a metal, as FeSe is, though a real gap may also be over twice as wide.", "r²SCAN can choose the wrong magnetic order, or give one to a crystal that really has none."], "caution": "The crystal's structure or ground state is in some doubt; see the notes after the results.", "structure": {"cell": {"a": 4.946, "b": 6.053, "c": 3.74}, "sites": [["Ni", "2a", 0, 0, 0], ["Se", "4g", 0.1948, 0.3817, 0]], "relaxed_in": "r²SCAN", "starting_structure": "a calculated one from the Materials Project"}, "values": {"conductivity_W_per_m_K": 5.0, "conductivity_by_axis_W_per_m_K": {"a": 4.5, "b": 4.8, "c": 5.7}, "isotopically_pure_conductivity_W_per_m_K": 5.2, "conductivity_in_100_nm_grains_W_per_m_K": 4.0, "conductivity_by_axis_within_one_100_nm_grain_W_per_m_K": {"a": 3.6, "b": 3.9, "c": 4.6}, "frequency_below_which_heat_is_carried_in_100_nm_grains_cm-1": {"50%": 90, "90%": 144}, "percent_of_heat_by_the_lowest_three_branches_in_100_nm_grains": 64, "lattice_thermal_diffusivity_mm2_per_s": 2.3, "isochoric_heat_capacity_MJ_per_m3_K": 2.19, "heat_carriers": {"median_free_path_nm": 12, "median_speed_km_per_s": 2.3, "median_lifetime_ps": 5.6, "percent_of_heat_capacity_that_carries_half_the_heat": 4.5}, "frequency_below_which_heat_is_carried_cm-1": {"50%": 82, "90%": 140}, "percent_of_heat_by_frequency_cm-1": {"0 to 20": 4, "20 to 40": 14, "40 to 60": 14, "60 to 80": 15, "80 to 100": 21, "100 to 120": 13, "120 to 140": 8, "140 to 160": 7, "over 160": 3}, "percent_of_heat_by_branch": {"1": 23, "2": 23, "3": 24, "4": 10, "5": 5, "6": 2, "7 to 18": 13}, "modes_that_carry_the_most_heat": [{"branch": 3, "at": "q = (1/13, 0, 0)", "equivalent_wavevectors": 2, "frequency_cm-1": 26, "speed_km_per_s": 5.0, "lifetime_ps": 55, "percent_of_heat": 1.8}, {"branch": 1, "at": "q = (0, 1/9, 0)", "equivalent_wavevectors": 2, "frequency_cm-1": 14, "speed_km_per_s": 2.4, "lifetime_ps": 180, "percent_of_heat": 1.6}, {"branch": 2, "at": "q = (0, 0, 1/17)", "equivalent_wavevectors": 2, "frequency_cm-1": 13, "speed_km_per_s": 2.6, "lifetime_ps": 160, "percent_of_heat": 1.4}, {"branch": 3, "at": "q = (0, 1/9, 1/17)", "equivalent_wavevectors": 4, "frequency_cm-1": 36, "speed_km_per_s": 4.4, "lifetime_ps": 27, "percent_of_heat": 1.4}, {"branch": 1, "at": "q = (1/13, 0, 1/17)", "equivalent_wavevectors": 4, "frequency_cm-1": 21, "speed_km_per_s": 2.8, "lifetime_ps": 71, "percent_of_heat": 1.3}, {"branch": 3, "at": "q = (1/13, 1/9, 1/17)", "equivalent_wavevectors": 8, "frequency_cm-1": 44, "speed_km_per_s": 4.6, "lifetime_ps": 13, "percent_of_heat": 1.2}, {"branch": 3, "at": "q = (1/13, 1/9, 0)", "equivalent_wavevectors": 4, "frequency_cm-1": 40, "speed_km_per_s": 4.9, "lifetime_ps": 16, "percent_of_heat": 1.0}, {"branch": 3, "at": "q = (0, 0, 1/17)", "equivalent_wavevectors": 2, "frequency_cm-1": 23, "speed_km_per_s": 4.4, "lifetime_ps": 30, "percent_of_heat": 0.8}], "heat_capacity_weighted_anharmonic_linewidth_percent_of_frequency": 2.2, "that_linewidth_without_four_phonon_scattering_percent": 0.8, "cubic_forces_at_classical_thermal_displacements_percent_of_harmonic": 26, "four_phonon_percent_of_heat_carrying_phonons_scattering": 17, "tunnelling_percent_of_conductivity": 3}, "ground_state": {"method": "r²SCAN", "program": "dft", "energy_above_hull_meV_per_atom": 0, "magnetic_order": "antiferromagnetic"}, "notes_on_the_results": {"notes": ["The forces are those of the antiferromagnetic state that was calculated, at 0 K. Its spins then have less symmetry than the crystal, so the fit averages the force constants over their domains, and misses the harmonic forces by 4.1%. Heat that the spins carry is left out, and so is their scattering of phonons. That scattering would lower the lattice's part, above all where the spins are disordered. In our test at 300 K, MnF₂, MnO and MnTe, and NiO and Fe₂O₃ with a U, came out at 0.7 to 1.4 times their measured conductivities, but Cr₂O₃ at 3.4 times.", "The conductivity would be 33% higher without four-phonon scattering, and 1% lower in the relaxation-time approximation.", "Our own correction for the longest sound waves, which phono3py's mesh samples poorly, gives 6% of the conductivity.", "Tunnelling isn't calculated again for the mean values without four-phonon scattering, with one isotope of each element and in grains, but is held at 0.13 W/(m K).", "By the fitted force constants, the lowest optical mode at Γ is 90 cm⁻¹, moving the atoms mostly along c, with 62% of its kinetic energy on Se and 38% on Ni; and the lowest mode of the waves that double the cell, at q = (0, 1/2, 0), is 62 cm⁻¹, moving the atoms mostly along c, with 69% of its kinetic energy on Se and 31% on Ni.", "A separate calculation of its harmonic spectrum, by frozen waves, found no imaginary mode at its own wavevectors.", "The remaining notes are on the crystal's structure and ground state.", "A non-collinear magnetic order, of which none was calculated, is likely to be lower.", "In its magnetic order, a distortion strains the crystal by up to 0.4% and shifts atoms by up to 0.03 Å, which is averaged out in the structure that is given."]}, "run_times": {"this_property": ["Drawing of randomly displaced supercells: 1 s on 4 vCPUs (AMD EPYC).", "r²SCAN single point, 42 runs (spin-polarised): from 2.5 min (120 atoms, 8 k-points) to 16 min (120 atoms, 12 k-points) on 16 vCPUs, summing to 3.4 h.", "r²SCAN single point, 2 runs (120 atoms, 30 k-points, spin-polarised): 8.0 to 8.8 min each on 32 vCPUs (AMD EPYC).", "PBEsol+U single point (24 atoms, 24 k-points, spin-polarised): 21 s on 4 vCPUs (AMD EPYC).", "PBEsol+U single point, 2 runs (24 atoms, 96 k-points, spin-polarised): 18 to 23 s each on 16 vCPUs (AMD EPYC).", "PBEsol+U relaxation (24 atoms, 40 k-points, spin-polarised, 5 steps): 23 s on 16 vCPUs (AMD EPYC).", "PBEsol+U single point with band energies, 4 runs (24 atoms, 96 k-points, spin-polarised): from 24 s (bands at 15 k-points) to 57 s (bands at 110 k-points) on 16 vCPUs (AMD EPYC), summing to 2.5 min.", "PBEsol+U DFPT permittivity and Born charges with their ground state (24 atoms, 96 k-points, spin-polarised): 3.4 h on 32 vCPUs (Intel Xeon).", "phono3py and FourPhonon, phonon Boltzmann transport with three-phonon scattering and randomly sampled four-phonon processes, after a fit of force constants to given forces (6 atoms, 1,989 three-phonon q-points): 2.6 min on 16 vCPUs (AMD EPYC).", "Together these used 174 vCPU-hours."]}}